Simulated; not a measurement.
{"formula": "Pu(NO2)3", "space_group": "R3m", "property": "band gap", "method": {"name": "HSE06, without phonons or spin–orbit coupling", "program": "dft", "known_error": "We have no test on such magnets, and in our tests on four magnetic dioxides of actinides HSE06 missed the measured gap by 0.3 eV on average."}, "notes": ["Whether the gap is direct is judged in the zone of the magnetic cell, which is twice as large as the crystal's primitive cell and folds its bands.", "Spin–orbit coupling, which is left out, splits a partly filled f shell, and may change this gap markedly.", "The remaining notes are on the crystal's structure and ground state.", "A partly filled 5f shell has several states in r²SCAN, and a calculation can end in one that is up to 0.1 eV per atom above the lowest, with another gap and another ranking of the magnetic orders.", "r²SCAN puts the filled 5f levels of plutonium too high and the empty ones too low, so the real gap may be much wider than r²SCAN's, as it was by 1.5 to 2 eV in our tests of three dioxides.", "r²SCAN can choose the wrong magnetic order, or give one to a crystal that really has none."], "caution": "The crystal's structure or ground state is in some doubt; see the notes after the results.", "structure": {"cell": {"a": 10.184, "c": 4.187}, "sites": [["Pu", "3a", 0, 0, 0], ["N", "9b", 0.155, 0.845, 0.444], ["O", "9b", 0.0842, 0.9158, 0.4966], ["O", "9b", 0.1936, 0.8064, 0.6927]], "relaxed_in": "r²SCAN", "starting_structure": "a calculated one from the Open Quantum Materials Database"}, "values": {"band_gap_eV": 3.14, "gap_type": "direct", "least_direct_gap_eV": 3.14, "band_gap_with_spin_orbit_eV": null}, "ground_state": {"method": "r²SCAN", "program": "dft", "energy_above_hull_meV_per_atom": 254, "band_gap_eV": 0.82, "band_gap_with_spin_orbit_eV": 0.7, "magnetic_order": "antiferromagnetic"}, "notes_on_the_results": {"notes": ["HSE06 with spin–orbit coupling isn't set up here for magnets. The change that the coupling makes in r²SCAN would leave a gap of 3.02 eV, but what it does to this partly filled shell there needn't hold in HSE06.", "The remaining notes are on the crystal's structure and ground state.", "The ground state's moments on plutonium are the spins alone, without the orbital moments that spin–orbit coupling brings. The real moments on plutonium, and their order, may be quite different, or they may vanish.", "In its magnetic order, a distortion shifts atoms by up to 0.08 Å, which is averaged out in the structure that is given."]}, "run_times": {"this_property": ["HSE06 single point with band energies, 2 runs (20 atoms, 30 k-points, bands at 7 k-points, spin-polarised): 4.5 to 11 min each on 16 vCPUs.", "PBEsol+U single point, 2 runs (20 atoms, 12 k-points, spin-polarised): 41 to 79 s each on 4 vCPUs (Intel Xeon).", "PBEsol+U search for the lowest filling of the orbitals (20 atoms, 12 k-points, spin-polarised, light settings): 2.2 min on 4 vCPUs (Intel Xeon).", "Together these used 4.5 vCPU-hours."]}}